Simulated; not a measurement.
{"formula": "La2Ti2O7", "space_group": "C2/m", "property": "spin–orbit splittings at the band edges", "method": {"name": "r²SCAN with spin–orbit coupling", "program": "dft", "known_error": "In our tests on 11 semiconductors with no atom heavier than tellurium, r²SCAN's split-off energies were typically 5% under the measured ones (in Carrier and Wei, arXiv:cond-mat/0403409), while its gaps are usually too narrow, and its spin splittings have had only one test against measurement (Sakano et al., arXiv:1205.3005)."}, "notes": ["The bands, and so the gap, were made self-consistent with spin–orbit coupling, with no atom moved.", "The crystal has an inversion, which with time reversal keeps every level twofold, so no band's spins are split.", "Coordinates of k are in the reciprocal axes of the conventional cell.", "The remaining notes are on the crystal's structure and ground state.", "In a wide-gap oxide of Ti, V, Nb, Ta, Mo or W, the gap in r²SCAN is typically 0 to 15% below the measured edge of absorption, by our tests."], "caution": "The crystal's structure or ground state is in some doubt; see the notes after the results.", "structure": {"cell": {"a": 7.484, "b": 9.592, "c": 5.157, "beta": 101.18}, "sites": [["La", "4g", 0, 0.3005, 0], ["Ti", "4i", 0.2292, 0, 0.418], ["O", "2c", 0, 0, 0.5], ["O", "4i", 0.3955, 0, 0.725], ["O", "8j", 0.2437, 0.1552, 0.2221]], "relaxed_in": "r²SCAN", "starting_structure": "a calculated one from the Alexandria database"}, "values": {"r²SCAN_gap_without_the_coupling_eV": 4.58, "r²SCAN_gap_with_the_coupling_eV": 4.57, "valence_top_at": "zone-boundary point k = (0, 1, 0.5)", "conduction_bottom_at": "near k = (0.44, 0.27, −0.04)", "valence_spin_splitting_meV": 0, "valence_spin_splitting_coefficient_α_eV_Å": 0, "conduction_spin_splitting_meV": 0, "conduction_spin_splitting_coefficient_α_eV_Å": 0}, "measured": ["Measured on La2Ti2O7 (monoclinic perovskite, P21): band gap 3.8 eV.", "Measured on La2Ti2O7 (P21): optical gap 4.0 eV."], "ground_state": {"method": "r²SCAN", "program": "dft", "energy_above_hull_meV_per_atom": 88, "magnetic_order": "none"}, "notes_on_the_results": {"notes": ["Without the coupling, neither edge is a threefold level that lies clear of the other bands, so no split-off energy is given.", "The remaining notes are on the crystal's structure and ground state.", "The crystal lies 88 meV per atom above another structure of this formula, a measured one (COD 1001022) in space group P2_1."]}, "run_times": {"this_property": ["r²SCAN+SOC single point with band energies (11 atoms, 48 k-points, with a search for the band edges over many further k-points): 10 s on 16 vCPUs (AMD EPYC)."]}}